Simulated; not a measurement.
{"fragment": "ScCp2Cl", "formula": "ScC10H10Cl", "covered_by": "Al*, 31 in the cell, or 15.3 a nm²", "abbreviations": {"Cp": "cyclopentadienyl, C5H5"}, "face": "Al₃Sc(111)", "about": "Part of a network of reactions for the thermal atomic layer deposition of Al3Sc on itself. The slab was cut from the crystal at rev-vdW-DF2's lattice (a = 4.094 Å), and is 7.3 Å thick, with its lowest 50% of atoms held and Al and Sc outermost. In rev-vdW-DF2 it had the lowest surface energy of 9 endings of 5 low-index faces that aren't polar, each in its smallest cell, at chemical potentials midway between those of the film's equilibria with its two neighbouring solids. In rev-vdW-DF2's tests of this slab with Cl, CO and an adatom, a finer k-mesh than the energies' moved an energy of adsorption by up to 0.03 eV (2.3%), a wider cell (where the site was the same) by 0.04 eV (2.8%), and more held layers by 0.11 eV (7.6%), where the percentages are of those energies' mean size.", "method": "Plane-wave PAW DFT in our DFT code. rev-vdW-DF2 made the structures and vibrations, from starts that learned potentials proposed, and r²SCAN+rVV10, optB88-vdW and RPBE are single points on those structures. optB88-vdW is close kin to rev-vdW-DF2, so their agreement shows little. RPBE has no dispersion, so it binds large fragments too weakly, to the slab and to each other. A star marks what is adsorbed. Energies are electronic, with no zero-point energy unless they say so. PET-MAD ran with D3 dispersion. The slab is Al84Sc28, with its lowest 56 atoms held, in a cell of 2.03 nm² by 30 Å, with a dipole correction. Its k-mesh is 2×2 shifted for structures and 2×2 shifted for energies, which are extrapolated from a Gaussian smearing of 0.2 eV. Each energy had a search for lower electronic states. rev-vdW-DF2's also tested for a magnet, and the other methods have spin only where it found one. In a bond or a structure the slab's atoms are marked (s) and the layer's (l), and z is from the slab's highest atom under the layer alone. Atoms count as bonded within 1.22 times the sum of their covalent radii plus 0.1 Å, and hollows of different stacking aren't told apart. Wavenumbers are with the slab held still, so by the reduced mass the stretch of a bond to one of its atoms is too low, by up to about half where that atom is much the lighter. The layer is held still too, so the stretch of a heavy atom's bond to one of its light atoms can be several times too low. The layer serves as the surface. Its atoms stay near their places in the lowest arrangement found in which all touch the slab, and none of the slab's moves by over about 1.8 Å. Each energy is taken against that layer alone. Whatever the equation names is added to the whole layer. Whether such a layer would form, or last at a process's temperature, isn't tested here.", "the_layer_alone_in_rev-vdW-DF2": {"copies_by_their_bonds": {"Al to 2 Al and 1 Sc": 12, "Al to 2 Al": 6, "Al to 1 Al": 6, "Al to 1 Al and 1 Sc": 6, "Al to 1 Sc": 1}, "contacts_of_bonding_length_between_copies": {"Al–Al": 93}}, "known_errors": ["Against 9 binding energies of H, O and small molecules on Ru, Rh and Ir, derived from measurements, the mean absolute error was 0.33 eV (29% of the mean size) in rev-vdW-DF2, 0.49 (43%) in r²SCAN+rVV10, 0.33 (29%) in optB88-vdW and 0.29 (25%) in RPBE. In rev-vdW-DF2, all of them were too strong. RPBE's error is mostly that of NH₃ and two alkanes, which it binds too weakly or not at all. In rev-vdW-DF2, 7 differences between them of over 0.2 eV (0.61 on average) were 25% off, and 100% had the right sign. So rev-vdW-DF2 missed our pass mark (0.2 eV and 25%, with differences under 50% off and 85% right in sign). Trends between faces are barely tested. No measured case had a halogen, a precursor or a large ligand, or was on Mo or a compound.", "In all 26 whole reactions that were checked against tabulated enthalpies (of metal halides, carbonyls and RuO₄), all four methods put the way from the gaseous precursor to the film too far uphill, by a mean 1.6 to 1.9 eV a molecule (47% to 57% of the mean size). Their spread doesn't show this error, and how it's shared among the steps is unknown.", "That check is of clean faces. Among spectators only two values were checked, water's binding among O on Ru and CO's barrier to burning among O on Rh (with 0.44 of a layer, against the measured 0.5), and the mean absolute error was 0.18 eV (20% of the mean size) in rev-vdW-DF2, 0.33 (37%) in r²SCAN+rVV10, 0.18 (21%) in optB88-vdW and 0.27 (30%) in RPBE. These are too few for a pass.", "A lower arrangement may exist. A fragment that is no step's reactant has seldom had such a start.", "Of 161 random states and tops on covered faces, a search twice as long from another seed found one lower by over 0.1 eV for 29 (18%), by 1.12 eV at most, and only a higher one for 25. It found one for 1 of the 2 that had none.", "In 14 random cases with no spin in the narrower cells, VASP's r²SCAN+rVV10 gave the saddles' heights over their two ends within 0.008 eV of this program's on average (1.0% of their mean size), and 0.04 eV at worst."], "search": "The learned potential PET-MAD relaxed 112 starts, and then 96 changes to the lowest. The starts brought the free molecule down onto the layer, and as that could bond its centre to the surface, 72 more were docked. Another learned potential relaxed the lowest again, with more starts. DFT relaxed 5 of the proposed structures.", "reaction": "ScCp2Cl(g) → ScCp2Cl*", "its_energy_eV": {"covered": {"rev-vdW-DF2": -1.69, "r²SCAN+rVV10": -1.57, "optB88-vdW": -1.92, "RPBE": -0.49, "range": "1.43 eV, 101% of their mean size (0.35 eV without RPBE)", "signs": "agree"}, "clean": {"rev-vdW-DF2": -1.4, "r²SCAN+rVV10": -1.41, "optB88-vdW": -1.51, "RPBE": -0.16}}, "rise_from_the_clean_face_eV": {"rev-vdW-DF2": -0.29, "r²SCAN+rVV10": -0.16, "optB88-vdW": -0.41, "RPBE": -0.33, "range": "0.25 eV, 84% of their mean size (0.25 eV without RPBE)", "signs": "agree"}, "in_rev-vdW-DF2": {"bonded": "Sc to 1 Al; Cl to 1 Al", "bonded_on_the_clean_face": "Cl to 1 Sc", "bonds_to_the_slab_Å": {"Sc1–Al(l)": [2.97], "Cl22–Al(l)": [2.26]}, "own_bonds_Å": {"Sc1–C2": 2.45, "Sc1–C4": 2.47, "C2–C4": 1.42, "Sc1–C6": 2.5, "C4–C6": 1.42, "Sc1–C8": 2.51, "C6–C8": 1.42, "Sc1–C10": 2.49, "C2–C10": 1.42, "C8–C10": 1.41, "Sc1–C12": 2.46, "Sc1–C14": 2.47, "C12–C14": 1.42, "Sc1–C16": 2.5, "C14–C16": 1.42, "Sc1–C18": 2.51, "C16–C18": 1.42, "Sc1–C20": 2.47, "C12–C20": 1.42, "C18–C20": 1.42, "Sc1–Cl22": 2.65}, "bader_charge_e": -0.31, "bader_charges_e": {"Sc1": 1.62, "C2": -0.16, "C4": -0.14, "C6": -0.16, "C8": -0.15, "C10": -0.13, "C12": -0.14, "C14": -0.14, "C16": -0.15, "C18": -0.15, "C20": -0.15, "Cl22": -0.82}, "work_function_eV": {"the_layer_alone": 4.22, "with_it": 3.96}, "structure_Å": "Sc1 0.00 0.00 6.50; C2 -0.06 -1.64 8.32; H3 0.28 -1.34 9.31; C4 -1.39 -1.55 7.83; H5 -2.25 -1.16 8.37; C6 -1.40 -2.07 6.51; H7 -2.27 -2.16 5.87; C8 -0.08 -2.49 6.19; H9 0.24 -2.93 5.25; C10 0.74 -2.23 7.32; H11 1.81 -2.43 7.38; C12 -0.38 1.58 8.35; H13 -0.37 1.20 9.36; C14 0.73 2.08 7.62; H15 1.75 2.13 7.98; C16 0.27 2.48 6.34; H17 0.89 2.90 5.54; C18 -1.12 2.23 6.27; H19 -1.77 2.48 5.44; C20 -1.53 1.66 7.51; H21 -2.54 1.37 7.77; Cl22 2.54 -0.01 5.74; Al(l) -1.19 0.00 3.78; Al(l) 2.58 0.22 3.50"}, "notes": ["ScCp2Cl* is bound differently on the clean face (Cl to 1 Sc), so the two faces' values are of unlike states."], "doubts": ["Some of these results are doubtful; see the notes after them."], "notes_on_the_results": {"doubts": ["ScCp2Cl* moves distant atoms of the slab or the layer by up to 0.83 Å, so its energy may include a change of the face itself."]}, "run_times": ["a search for a fragment's layers with the learned potential PET-MAD (147 atoms): 6,110 s on 16 vCPUs (AMD EPYC).", "anneals by molecular dynamics, and relaxations with a learned potential, and not DFT, 2 runs (143 to 144 atoms): 109 to 143 s each on one shared H100.", "relaxations with a learned potential, and not DFT, 3 runs (143 to 165 atoms): 2 to 18 s each on one shared H100.", "rev-vdW-DF2 relaxation of a slab in our DFT code, 13 runs (143 to 165 atoms): 79 to 1,786 s each on 16 vCPUs (AMD EPYC, Intel Xeon).", "rev-vdW-DF2 single point on a slab in our DFT code, with a search for lower electronic states, 4 runs (143 to 165 atoms): 38 to 552 s each on 16 vCPUs (AMD EPYC, Intel Xeon).", "a search for a fragment's poses with the learned potential PET-MAD (165 atoms): 4,156 s on 16 vCPUs (Intel Xeon).", "r²SCAN+rVV10 single point on a slab in our DFT code, with a search for lower electronic states, 2 runs (143 to 165 atoms): 131 to 224 s each on 16 vCPUs (AMD EPYC, Intel Xeon).", "optB88-vdW single point on a slab in our DFT code, with a search for lower electronic states, 2 runs (143 to 165 atoms): 56 to 146 s each on 16 vCPUs (AMD EPYC, Intel Xeon).", "RPBE single point on a slab in our DFT code, with a search for lower electronic states, 2 runs (143 to 165 atoms): 70 to 101 s each on 16 vCPUs (Intel Xeon).", "rev-vdW-DF2 force constants of an adsorbate by finite differences in our DFT code, 4 runs (165 atoms): 1,811 to 3,673 s each on 16 vCPUs (Intel Xeon)."]}